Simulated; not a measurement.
{"material": "amorphous SiO₂/largely crystalline HfO₂ with an oxide layer of 75% Ga and 25% Al", "family": "dipole layers between amorphous silica and largely crystalline hafnia", "design": {"dopant": "Al", "codopant": "Ga", "share": 75}, "added_cations_1e14_per_cm2": {"Al": 1.81, "Ga": 5.44}, "method": "Learned potentials made this structure. NEP89 quenched the two films, and PET-MAD relaxed them, and then, with every mass set to 25 u, melted the middle of the stack at 5000 K, held it at 3200 K for 4.5 ps, cooled it to 1400 K in 9 ps and then to 100 K, and relaxed it. r²SCAN at 500 eV (PAW, Γ point, dipole correction) then relaxed it for up to 12 steps, towards 0.12 eV/Å. Atoms tagged 0 stayed where the potentials put them, and those tagged 2 moved as one body. The undoped stacks' and crystalline oxides' values were calculated beforehand in the DFT code, with the same PAW files. A threshold shift is the vacuum step of a blank, which is the same stack with a layer of HfO₂, less this stack's.", "check_against_measurements": "This method missed its check: for six elements, differences between mean shifts were 0.32 V off, where 0.25 was allowed and predicting no change gives 0.44. That supports a large change's direction, and not its size. The other quantities are unchecked. Measured with Al alone, in other stacks: +40 mV for each 10¹⁴/cm² (Suarez-Segovia et al., IEEE Electron Device Letters), and +0.12 V for 0.56 nm of its oxide (Zheng et al., IEEE Transactions on Electron Devices, 2022). No measured shift was compared for Ga.", "limits": "There is no silicon channel, gate metal or fixed charge, and the layer was put at the interface by hand. The potentials have no explicit long-range electrostatics. PET-MAD's energies favour large dipoles more than r²SCAN's do, so it probably exaggerates differences between layers. The slab's free faces can set its gap. The melt's height is fixed by an assumed volume for each oxide, which the added thickness mostly repeats.", "note": "This is one small glass. Its step scatters from glass to glass by 0.6 to 1.2 V, depending on the layer, so only the mean of many is a prediction. A state's shares are as the DFT code divides it among the atoms, and another division would give other shares.", "zero_of_the_shifts": "The blank only adds HfO₂ to HfO₂, which should shift nothing, yet its vacuum step lies 0.26 ± 0.05 V from that of the stack with no layer, for an unknown cause. So the zero of these shifts is unsure by about that much, and those from the blank were mostly more negative than the measured ones.", "threshold_shift_of_all_cells_V": {"mean": 0.098, "standard_error": 0.073, "cells": 128, "mean_from_the_stack_with_no_layer": 0.363}, "r2SCAN": {"vacuum_step_hafnia_less_silica_eV": -2.969, "slab_gap_eV": 2.62, "highest_filled_state_shares": {"Si": 0.04, "O": 0.95, "Hf": 0.0, "Al": 0.0, "Ga": 0.0}, "lowest_empty_state_shares": {"Si": 0.0, "O": 0.38, "Hf": 0.62, "Al": 0.0, "Ga": 0.0}, "threshold_shift_V": 1.808, "largest_force_left_eV_per_angstrom": 0.059, "dopants": {"Al": {"effective_coordination_number": 3.85, "oxygen_bond_angstrom": 1.739, "share_of_its_oxygens_on_Si": 0.75, "share_of_its_oxygens_on_Hf": 0.12}, "Ga": {"effective_coordination_number": 3.96, "oxygen_bond_angstrom": 1.858, "share_of_its_oxygens_on_Si": 0.42, "share_of_its_oxygens_on_Hf": 0.58}}, "Si_O_Si_bridges": 41, "oxygens_on_one_Si": 14, "O_O_bonds": 0}, "structure_from_the_learned_potentials": {"cell_angstrom": [10.5, 10.5, 29.0], "elements": "Si Si O O Si O Si O Si Si O O O O O O Si O O Si O O Si O O O O O Si O O O O Si O O Si Si O O Si O Si Si O O Si Si O O O O O O Si O O O O O O O Si O O Si O Si Si O O Si O O O O O O Hf O Hf O O O Hf O O O O O O O Hf O O Hf O O O Hf O Hf Hf Hf Hf O Hf O Hf Hf O Hf O O O O O Hf O O Hf Hf O O Hf Hf O O O O O O O O O Hf Hf O O O Hf O Hf Hf O Al O O O Ga Al O O O Ga Ga O O Ga O Ga O Ga O", "tags": "01010000111000011101111001001111111001100001110001010110001110011110111022211112211121111122122211112122122121122121211221212111121112221121111211111111111111111111", "positions_angstrom": [[4.026, 0.804, 6.313], [7.883, 2.371, 12.392], [7.85, 9.579, 5.467], [7.775, 6.414, 10.168], [6.425, 9.243, 6.225], [7.815, 1.216, 8.681], [9.622, 6.257, 6.142], [5.628, 2.714, 8.961], [4.256, 6.627, 14.838], [2.334, 2.842, 10.957], [1.262, 6.367, 12.351], [0.784, 2.546, 5.622], [5.471, 4.987, 5.674], [0.204, 5.222, 5.442], [9.85, 6.064, 7.761], [5.703, 7.91, 9.756], [6.55, 1.566, 9.677], [2.064, 9.879, 9.673], [6.724, 6.075, 7.734], [6.402, 6.491, 9.315], [9.92, 4.362, 9.535], [3.617, 3.696, 10.454], [9.991, 4.027, 11.105], [9.876, 7.841, 5.796], [8.093, 5.905, 5.633], [4.672, 5.082, 14.277], [2.8, 4.302, 5.562], [1.184, 4.244, 7.635], [8.128, 6.366, 11.751], [5.955, 0.078, 9.79], [1.491, 6.02, 9.603], [2.071, 1.883, 9.654], [7.18, 3.583, 13.117], [4.681, 4.015, 9.282], [5.478, 5.282, 9.86], [3.598, 0.368, 7.847], [8.024, 10.09, 8.591], [1.38, 7.02, 10.88], [6.846, 6.246, 12.726], [4.524, 2.376, 6.157], [1.084, 0.961, 5.926], [5.212, 10.276, 5.841], [9.383, 9.387, 6.037], [9.409, 8.863, 11.14], [9.277, 2.675, 11.606], [4.267, 9.753, 11.262], [1.238, 4.073, 6.023], [2.177, 0.593, 8.636], [4.113, 4.438, 7.814], [1.005, 1.179, 17.502], [6.049, 7.687, 5.826], [5.12, 2.437, 15.023], [2.629, 0.649, 5.445], [8.391, 9.348, 9.976], [9.315, 1.24, 14.808], [6.734, 9.429, 7.827], [9.28, 9.691, 7.642], [1.032, 0.646, 7.513], [6.89, 1.923, 11.206], [0.161, 8.027, 10.504], [2.792, 7.761, 10.863], [10.432, 10.447, 5.344], [4.257, 4.004, 6.257], [2.299, 2.873, 15.417], [9.26, 5.222, 11.924], [2.75, 9.36, 11.06], [8.816, 7.763, 12.192], [0.467, 5.274, 8.655], [5.688, 9.262, 10.707], [6.609, 9.136, 12.015], [2.046, 9.805, 12.411], [6.55, 6.152, 6.14], [5.394, 9.774, 22.844], [7.859, 8.355, 21.501], [2.844, 9.898, 22.957], [8.25, 1.328, 13.598], [5.959, 0.771, 17.048], [0.085, 1.255, 20.877], [9.461, 4.508, 15.558], [10.367, 9.926, 23.0], [9.695, 1.351, 22.647], [3.188, 10.496, 15.917], [0.142, 8.188, 20.99], [5.517, 3.14, 18.531], [9.462, 4.689, 22.514], [0.097, 3.909, 14.087], [8.154, 2.512, 19.505], [8.545, 5.046, 17.517], [8.898, 7.924, 17.178], [0.071, 4.619, 20.867], [2.955, 6.556, 22.885], [7.883, 4.503, 21.33], [2.033, 9.911, 17.328], [0.459, 3.014, 22.794], [8.328, 6.381, 22.975], [6.615, 9.96, 21.274], [0.44, 8.696, 14.337], [1.082, 3.817, 11.307], [5.283, 4.941, 20.869], [2.041, 6.307, 17.285], [5.423, 1.299, 21.038], [4.923, 8.1, 18.785], [4.098, 8.238, 22.396], [1.788, 3.01, 21.268], [6.476, 1.46, 18.826], [2.611, 8.265, 20.981], [1.5, 9.961, 21.351], [7.532, 8.061, 15.079], [4.15, 1.051, 22.648], [9.895, 1.188, 18.834], [0.95, 6.447, 19.14], [9.52, 8.03, 22.552], [0.268, 6.441, 22.856], [5.379, 7.988, 20.752], [2.689, 4.803, 21.04], [10.465, 3.154, 18.667], [5.676, 1.742, 23.656], [4.385, 4.63, 18.985], [6.036, 10.056, 14.859], [8.546, 2.961, 23.356], [6.824, 6.33, 21.458], [9.002, 4.444, 19.332], [7.934, 0.871, 21.926], [2.652, 3.231, 19.186], [4.218, 4.938, 22.55], [7.073, 6.502, 16.895], [3.4, 4.515, 17.056], [8.724, 6.523, 19.8], [2.608, 6.604, 15.183], [3.375, 3.015, 22.719], [0.409, 9.808, 19.155], [6.015, 6.06, 18.62], [1.113, 8.105, 17.15], [5.447, 6.767, 22.832], [2.628, 1.147, 21.127], [1.582, 6.465, 21.287], [1.674, 3.125, 17.43], [6.054, 10.023, 19.432], [5.907, 4.294, 23.336], [3.487, 6.564, 18.686], [7.289, 9.826, 16.474], [9.073, 10.284, 15.544], [10.075, 7.847, 18.856], [6.736, 2.808, 22.416], [2.54, 2.211, 12.45], [0.584, 10.068, 13.192], [3.453, 9.403, 18.528], [0.737, 4.826, 16.836], [7.452, 5.21, 15.291], [4.778, 0.749, 15.484], [6.482, 4.941, 13.815], [10.086, 6.423, 15.016], [5.078, 6.68, 16.219], [8.265, 0.319, 18.155], [6.265, 8.579, 13.678], [3.96, 3.698, 15.389], [9.839, 10.113, 12.016], [0.35, 1.072, 14.161], [1.071, 6.935, 14.008], [9.229, 2.443, 15.889], [1.378, 2.666, 13.784], [6.405, 8.395, 17.52], [9.409, 8.162, 15.282], [4.636, 7.741, 13.794]]}, "structure_after_r2SCAN": {"cell_angstrom": [10.5, 10.5, 29.0], "elements": "Si Si O O Si O Si O Si Si O O O O O O Si O O Si O O Si O O O O O Si O O O O Si O O Si Si O O Si O Si Si O O Si Si O O O O O O Si O O O O O O O Si O O Si O Si Si O O Si O O O O O O Hf O Hf O O O Hf O O O O O O O Hf O O Hf O O O Hf O Hf Hf Hf Hf O Hf O Hf Hf O Hf O O O O O Hf O O Hf Hf O O Hf Hf O O O O O O O O O Hf Hf O O O Hf O Hf Hf O Al O O O Ga Al O O O Ga Ga O O Ga O Ga O Ga O", "tags": "01010000111000011101111001001111111001100001110001010110001110011110111022211112211121111122122211112122122121122121211221212111121112221121111211111111111111111111", "positions_angstrom": [[4.026, 0.804, 6.313], [7.888, 2.332, 12.341], [7.85, 9.579, 5.467], [7.759, 6.449, 10.143], [6.425, 9.243, 6.225], [7.815, 1.216, 8.681], [9.622, 6.257, 6.142], [5.628, 2.714, 8.961], [4.165, 6.529, 14.78], [2.333, 2.823, 10.9], [1.28, 6.305, 12.26], [0.784, 2.546, 5.622], [5.471, 4.987, 5.674], [0.204, 5.222, 5.442], [9.85, 6.064, 7.761], [5.637, 7.895, 9.666], [6.537, 1.558, 9.654], [2.05, 9.924, 9.726], [6.724, 6.075, 7.734], [6.38, 6.486, 9.286], [9.931, 4.374, 9.548], [3.622, 3.696, 10.458], [9.99, 4.004, 11.102], [9.876, 7.841, 5.796], [8.093, 5.905, 5.633], [4.639, 5.0, 14.228], [2.8, 4.302, 5.562], [1.184, 4.244, 7.635], [8.13, 6.363, 11.707], [5.926, 0.078, 9.758], [1.54, 5.992, 9.565], [2.058, 1.925, 9.58], [7.251, 3.569, 13.103], [4.683, 4.012, 9.272], [5.495, 5.263, 9.872], [3.598, 0.368, 7.847], [8.024, 10.09, 8.591], [1.414, 7.004, 10.814], [6.824, 6.248, 12.677], [4.524, 2.376, 6.157], [1.084, 0.961, 5.926], [5.212, 10.276, 5.841], [9.383, 9.387, 6.037], [9.43, 8.834, 11.09], [9.262, 2.634, 11.531], [4.278, 9.744, 11.262], [1.238, 4.073, 6.023], [2.177, 0.593, 8.636], [4.113, 4.438, 7.814], [0.934, 1.002, 17.309], [6.049, 7.687, 5.826], [5.0, 2.267, 14.718], [2.629, 0.649, 5.445], [8.388, 9.331, 9.966], [9.292, 1.121, 14.755], [6.734, 9.429, 7.827], [9.28, 9.691, 7.642], [1.032, 0.646, 7.513], [6.849, 1.898, 11.201], [0.172, 7.99, 10.45], [2.819, 7.752, 10.8], [10.432, 10.447, 5.344], [4.257, 4.004, 6.257], [2.222, 2.721, 15.251], [9.224, 5.19, 11.913], [2.767, 9.34, 11.063], [8.856, 7.737, 12.176], [0.467, 5.274, 8.655], [5.661, 9.236, 10.621], [6.616, 9.019, 11.888], [2.078, 9.668, 12.457], [6.55, 6.152, 6.14], [5.095, 9.606, 22.605], [7.561, 8.187, 21.262], [2.546, 9.73, 22.718], [8.24, 1.288, 13.549], [5.784, 0.618, 16.77], [-0.213, 1.074, 20.647], [9.35, 4.376, 15.368], [10.068, 9.758, 22.761], [9.397, 1.184, 22.408], [3.041, 10.304, 15.562], [-0.144, 8.033, 20.764], [5.471, 3.022, 18.232], [9.164, 4.521, 22.275], [-0.042, 3.68, 13.941], [8.027, 2.351, 19.227], [8.501, 4.894, 17.32], [8.788, 7.708, 16.968], [-0.183, 4.464, 20.671], [2.657, 6.388, 22.646], [7.585, 4.335, 21.091], [1.875, 9.728, 16.955], [0.161, 2.846, 22.555], [8.03, 6.213, 22.736], [6.317, 9.792, 21.035], [0.397, 8.591, 14.3], [1.08, 3.778, 11.333], [5.012, 4.728, 20.658], [1.902, 6.136, 17.134], [5.125, 1.131, 20.799], [4.764, 7.919, 18.489], [3.8, 8.07, 22.156], [1.49, 2.842, 21.029], [6.323, 1.281, 18.534], [2.313, 8.097, 20.742], [1.202, 9.793, 21.112], [7.437, 7.931, 14.91], [3.852, 0.884, 22.409], [9.732, 1.043, 18.551], [0.771, 6.262, 18.941], [9.222, 7.862, 22.313], [-0.03, 6.273, 22.617], [5.067, 7.852, 20.507], [2.39, 4.635, 20.802], [10.415, 2.99, 18.563], [5.378, 1.574, 23.417], [4.266, 4.435, 18.736], [5.913, 9.875, 14.612], [8.248, 2.793, 23.117], [6.526, 6.162, 21.219], [8.852, 4.261, 19.123], [7.636, 0.703, 21.687], [2.605, 3.064, 18.95], [3.92, 4.771, 22.31], [7.03, 6.38, 16.818], [3.303, 4.367, 16.833], [8.577, 6.354, 19.575], [2.516, 6.49, 15.077], [3.076, 2.848, 22.48], [0.215, 9.659, 18.941], [5.937, 5.921, 18.529], [0.944, 7.903, 16.964], [5.149, 6.6, 22.593], [2.33, 0.979, 20.888], [1.284, 6.297, 21.048], [1.571, 2.95, 17.236], [5.794, 9.89, 19.186], [5.608, 4.126, 23.097], [3.347, 6.356, 18.522], [7.145, 9.675, 16.227], [8.994, 10.145, 15.425], [9.924, 7.692, 18.642], [6.437, 2.64, 22.177], [2.515, 2.078, 12.345], [0.591, 9.958, 13.163], [3.274, 9.172, 18.143], [0.628, 4.646, 16.639], [7.321, 5.14, 15.207], [4.642, 0.573, 15.154], [6.42, 4.898, 13.706], [9.993, 6.267, 14.809], [4.922, 6.665, 16.203], [8.071, 0.155, 17.933], [6.19, 8.35, 13.475], [3.887, 3.535, 15.196], [9.887, 10.077, 11.962], [0.329, 0.931, 14.143], [1.021, 6.851, 13.902], [9.228, 2.28, 15.903], [1.308, 2.518, 13.628], [6.381, 8.274, 17.4], [9.301, 7.999, 15.091], [4.539, 7.592, 13.688]]}, "run_times": ["melt and quench of 2 cells with the learned potential PET-MAD, 64 runs (164 atoms): 2,758 to 4,999 s each on 4 vCPUs (AMD EPYC, Intel Xeon).", "r²SCAN relaxation, 128 runs (164 atoms): 114 to 558 s each on 16 vCPUs (AMD EPYC, Intel Xeon).", "HSE06 single point, 4 runs (164 atoms): 427 to 525 s each on 16 vCPUs (AMD EPYC)."]}